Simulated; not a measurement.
{"property": "adsorption energy", "adsorbate": "NH2", "adsorbate_name": "amino radical", "adsorbate_formula": "H2N", "surface": "bare monoclinic WO₃(001)", "series": ["Adsorption of NHx on bare monoclinic WO₃(001), changing the number of H", "Adsorption of the radicals CH3, NH2, OH and F on bare monoclinic WO₃(001), changing the element", "Adsorption of NH2 on bare oxides, changing the oxide"], "definition": "The energy of the slab with one adsorbate, less those of the relaxed clean slab and the free adsorbate, so that a negative one means binding. It has no zero-point, thermal or spin–orbit term.", "method": "Plane-wave PAW DFT, with a dipole correction and Gaussian smearing of 0.01 eV, extrapolated to none. r²SCAN+rVV10 relaxed the slabs at a cutoff of 570 eV with a shifted 2×2 mesh. rev-vdW-DF2, RPBE-D3, HSE06-D3 and ωB97M-V are self-consistent single points on those structures, at 510 eV (570 for ωB97M-V). D3 is the dftd3 library's, with zero damping for RPBE and Becke–Johnson damping for HSE06. The free adsorbate is in a box, at Γ. The DFT code's cutoffs are the middle of a smooth edge, and its single points have its search for lower electronic states. Its runs with the adsorbate are spin-polarised, with the total moment held.", "slab": "The slab was cut from the bulk crystal, with 4 layers of octahedra, of which the lowest 2 are held. Half of the outer W keep their upright O. Its back is bare and relaxed. Its cell has 96 O and 32 W, and one adsorbate on one side, which is 0.92 per nm².", "search": "The learned potential PET-MAD with D3 proposed poses from 80 starts and 24 further moves. DFT took a few steps in 10 trials, and went on to relax 2. The search was for the whole molecule, and didn't look for its reactions, whose products may lie much lower. Starts were put in contact, so a barrier may lie between the gas and a structure here.", "known_errors": "Against 25 measured energies of small molecules on bare MgO, TiO₂ and ZnO, r²SCAN+rVV10 passed our check. It missed them by 0.12 eV on average (20% of their mean), always binding too strongly, and changes between like cases by 0.08 eV (23%). The other methods' errors in the energies were 9% in rev-vdW-DF2, 17% in RPBE-D3, 24% in HSE06-D3 and 19% in ωB97M-V. None of those adsorbates was a radical or a reactive fragment, so this case counts as unchecked. In 76 adsorptions of molecules on silicon and, less often, its oxide and nitride, mostly weak ones, the mean differences from our values corrected to CCSD(T) were 8% (0.05 eV) for r²SCAN+rVV10, 10% for rev-vdW-DF2, 12% for ωB97M-V, 15% for RPBE-D3 and 17% for HSE06-D3. In 70 random cases, two searches that were at least as thorough as this one differed by over 0.05 eV in five (by up to 1.2 eV, or about 50%), and in a sixth only one of them found a minimum with the molecule whole. So a lower structure is missed in a few per cent or more. In 25 cases, 1.3 to 2 times the area moved the energy by 0.02 eV on average (1%), and 0.19 at most. In 27 cases on nine crystalline faces, a slab half as thick again moved it by 0.01 eV on average (1%) and 0.08 at most, but on rutile TiO₂(110) the thickness moved it by up to 0.3 eV (12%).", "notes": ["The crystal's relaxed lattice is up to 2.5% from the measured one (Acta Cryst. B 25, 1420), and the slab's W planes lie 3 to 4% further apart than in that relaxed crystal."], "adsorption_energy_eV": {"r²SCAN+rVV10": -1.34, "rev-vdW-DF2": -1.22, "RPBE-D3": -0.93, "HSE06-D3": -1.12, "ωB97M-V": -1.26}, "agreement": "The 5 functionals agree on the sign. They span 0.41 eV, or 31% of r²SCAN+rVV10's value.", "in_r²SCAN+rVV10": {"geometry": {"about": "A bond here is a distance within 0.4 Å of the sum of two covalent radii, or 0.3 Å with H.", "binding": "Its N is bonded to 1 W of the surface. It donates 1 hydrogen bond.", "bonds_to_the_surface": {"adsorbate N (which had bonds to 2 H) to surface W (which had bonds to 5 O)": {"ang": [2.29], "bond_index_ICOBI": [0.33]}}, "hydrogen_bonds_ang": [{"adsorbate N–H···O": 2.12}], "height_of_its_lowest_N_over_the_outermost_O_ang": -0.1, "its_most_changed_bonds_free_and_adsorbed_ang": {"N–H": [[1.026, 1.02], [1.026, 1.025]]}, "angles_free_and_adsorbed_deg": {"at its bonded N": [[102.8], [110.7]]}, "largest_move_in_the_slab_but_for_H_ang": {"O": 0.17}, "shortest_distance_to_its_periodic_images_ang": 9.06}, "parts_of_the_energy_eV": {"straining_the_slab": 0.23, "straining_the_adsorbate": 0.04, "joining_the_two_in_those_shapes": -1.61}, "rVV10's_term_within_the_whole_eV": -0.18, "bader_charges_e": {"net_on_the_adsorbate's_atoms": 0.08, "at_its_closest_bonds_before_and_after": {"adsorbate N (which had bonds to 2 H)": [-0.67, -0.8], "surface W (which had bonds to 5 O)": [3.13, 3.17]}}, "dipole_of_the_free_adsorbate_debye": 1.77, "shift_of_the_vacuum_level_on_adsorption_eV": -0.61, "moments_muB": {"free_adsorbate": 1.0, "clean_slab": 0.0, "slab_with_the_adsorbate": 1.0, "of_which_on_the_adsorbate_by_hirshfeld": 0.92}, "vibrations": {"about": "Harmonic and unscaled. The slab is fixed. Modes against the surface are rough, and those under 100 cm⁻¹ aren't listed.", "free_per_cm": [3455, 3361, 1531], "adsorbed_per_cm": [3514, 3373, 1513, 627, 600, 336, 206, 175, 113], "change_of_zero_point_energy_on_adsorption_eV": 0.13}, "other_relaxed_structures": [{"binding": "Its N is bonded to 1 O and 1 W of the surface. It donates 1 hydrogen bond.", "closest_bonds": ["adsorbate N (which had bonds to 2 H) to surface W (which had bonds to 5 O), 2.25 Å", "adsorbate N (which had bonds to 2 H) to surface O (which had bonds to 2 W), 1.43 Å"], "energy_from_the_same_zero_eV": -0.83}], "structure": {"about": "In Å, from the slab's nearest atom, with z along the outward normal.", "cell_ang": [[10.416, 0.0, 0.0], [-0.042, 10.416, 0.0], [0.0, 0.0, 33.0]], "adsorbate": ["N -2.18 -2.06 -0.08", "H -1.51 -1.43 0.39", "H -2.92 -2.34 0.56"], "nearest_atoms_of_the_slab": ["O 0.00 0.00 0.00", "W -2.14 -2.54 -2.32", "O -3.36 -1.05 -2.26", "O -3.66 -3.60 -1.76", "O -0.72 -1.35 -2.28", "O -4.73 -0.34 -0.01", "O -1.05 -3.96 -1.78", "W 0.36 0.16 -1.66", "O -5.08 -5.08 0.04", "W -4.75 0.07 -1.66", "O -1.10 1.29 -2.14"]}}, "orbital_levels_from_the_vacuum_eV": {"about": "A thin slab's edges differ from a thick crystal's, and may be those of either face. An empty level within 1.2 eV of the vacuum is left out.", "r²SCAN+rVV10": {"clean_slab_over_the_whole_zone": {"highest_filled": -8.24, "lowest_empty": -6.9}, "free_adsorbate": {"highest_filled": -7.51, "lowest_empty": -3.56}, "clean_slab_on_the_mesh": {"highest_filled": -8.37, "lowest_empty": -6.31}, "with_the_adsorbate_on_the_mesh": {"highest_filled": -7.77, "lowest_empty": -5.71, "shares_of_those_on_the_adsorbate": [0.0, 0.0]}}, "HSE06": {"clean_slab_over_the_whole_zone": {"highest_filled": -8.99, "lowest_empty": -6.78}, "free_adsorbate": {"highest_filled": -8.4, "lowest_empty": -3.23}, "clean_slab_on_the_mesh": {"highest_filled": -9.12, "lowest_empty": -6.17}, "with_the_adsorbate_on_the_mesh": {"highest_filled": -8.5, "lowest_empty": -5.54, "shares_of_those_on_the_adsorbate": [0.0, 0.0]}}}, "runs_below": "They are those on the slab with its adsorbate, and any that ran out of memory. The references' had like inputs, and are left out with their warnings. The first steps were stopped after six on purpose, which the DFT code can call a failure.", "run_times": ["search for poses with the learned potential PET-MAD-S 1.6.0 and D3 (131 atoms): 888 s on 16 vCPUs (AMD EPYC).", "r²SCAN+rVV10 first steps from several poses in the DFT code, 3 runs (131 atoms): 717 to 2,583 s each on 16 vCPUs (AMD EPYC, Intel Xeon).", "r²SCAN+rVV10 relaxation, 2 runs (131 atoms): 133 to 422 s each on 16 vCPUs (Intel Xeon).", "r²SCAN+rVV10 forces at displaced structures, for vibrations, in the DFT code (131 atoms): 2,561 s on 16 vCPUs (Intel Xeon).", "r²SCAN+rVV10 single point, 2 runs (131 atoms): 667 to 867 s each on 16 vCPUs (AMD EPYC, Intel Xeon).", "rev-vdW-DF2 and RPBE single points (131 atoms): 585 s on 16 vCPUs (Intel Xeon).", "run in the DFT code that needed more memory, 2 runs: 1,464 to 2,865 s each on 16 vCPUs (AMD EPYC, Intel Xeon).", "HSE06 single point (131 atoms): 839 s on 32 vCPUs (AMD EPYC).", "ωB97M-V single point (131 atoms): 4,128 s on 32 vCPUs (AMD EPYC)."]}